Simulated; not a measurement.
{"formula": "CsCaTmCl6", "space_group": "P312", "property": "effective masses", "method": {"name": "r²SCAN+rVV10 without spin–orbit coupling or phonons, as the bare bands' conductivity masses, averaged over each edge's carriers at 300 K", "program": "Our DFT code and BoltzTraP2 26.3.1"}, "notes": ["A carrier's mass is the harmonic mean over directions.", "The distance to the next band is the least at one k-point, among the states within 0.1 eV of the edge.", "Real 4f levels, which are left out, can lie within the gap, and then take the place of a band edge.", "The remaining notes are on the crystal's structure and ground state.", "Tm is calculated as trivalent, with its 4f electrons held in the core, so their moment and levels are left out. Its PAW file is pslibrary's, regenerated with an added f projector that was set by agreement with VASP.", "Tm's empty 4f level may really lie below the conduction band, and narrow the gap.", "The gap in r²SCAN+rVV10 is usually too narrow, unless a real 4f level lies inside it."], "caution": "Some of these results are doubtful; see the notes after them.", "values": {"electron_mass_mₑ": 3.8, "electron_masses_by_direction_mₑ": {"in the ab plane": 3.1, "along c": 6.8}, "electron_density_of_states_mass_mₑ": 6.9, "effective_density_of_conduction_states_at_300_K_per_cm3": 4.6e+20, "conduction_bottom_at": "H", "distance_to_the_next_conduction_band_eV": 0.0, "hole_mass_mₑ": 8.7, "hole_masses_by_direction_mₑ": {"in the ab plane": 7.8, "along c": 11}, "hole_density_of_states_mass_mₑ": 16, "effective_density_of_valence_states_at_300_K_per_cm3": 1.6e+21, "valence_top_at": "L", "distance_to_the_next_valence_band_eV": 0.0}, "structure": {"cell": {"a": 6.984, "c": 7.412}, "sites": [["Cs", "1a", 0, 0, 0], ["Ca", "1d", "1/3", "2/3", 0.5], ["Tm", "1f", "2/3", "1/3", 0.5], ["Cl", "6l", 0.3848, 0.0135, 0.704]], "relaxed_in": "r²SCAN+rVV10", "starting_structure": "a calculated one from the Alexandria database"}, "ground_state": {"method": "r²SCAN+rVV10", "program": "our DFT code", "energy_above_hull_meV_per_atom": 30, "magnetic_order_without_4f_moments": "none"}, "notes_on_the_results": {"on_the_method": {"known_error": "We have no test on bands as narrow as its electrons' and holes', whose masses depend strongly on the functional, and whose real carriers often hop as small polarons."}}, "run_times": {"this_property": ["Our DFT code, r²SCAN+rVV10 single point with band energies, 2 runs (9 atoms, 48 k-points): 9 s (bands at 1 k-point) and 26 s (bands at 33 k-points) on 4 vCPUs (Intel Xeon).", "Our DFT code, r²SCAN+rVV10 single point with band energies, 4 runs (9 atoms, 48 k-points): from 6 s (bands at 183 k-points) to 27 s (bands at 320 k-points) on 16 vCPUs, summing to 72 s.", "BoltzTraP2, band interpolation and Boltzmann transport (9 atoms, 13 bands, 249 irreducible k-points): 5 s on 4 vCPUs (AMD EPYC).", "Together these used 22 vCPU-minutes."]}}